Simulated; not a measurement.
{"formula": "MgZnTe2", "space_group": "I-42d", "property": "Pockels effect", "method": {"name": "r²SCAN perturbation theory for χ⁽²⁾, the Raman tensors and the Born charges, and r²SCAN+rVV10 finite displacements for the vibrations at Γ, in a clamped cell at 0 K and at low optical frequency", "program": "The DFT code, with our own scripts for combining those by Veithen, Gonze and Ghosez's formula", "known_error": "In our tests on ten bulk crystals with gaps over 1.5 eV in r²SCAN, a main entry was typically 16% from the measured one and 0.6 to 1.3 times it, but three or four times off against films of AlN and GaN, and other entries were rougher."}, "notes": ["r is in Voigt's notation, with x, y and z along a, b and c. Symmetry gives the entries that aren't listed, and all change sign in the inverted crystal.", "Each largest value is over all polarisations of the light and directions of the field. The field's sense, which isn't given, is the one that makes r positive, and its parts' signs follow that.", "A field E changes the refractive index n by −n³rE/2.", "The values leave out spin–orbit coupling.", "The remaining notes are on the crystal's structure and ground state.", "The gap in r²SCAN+rVV10 is typically 20 to 30% too narrow, by our tests.", "With spin–orbit coupling a gap in r²SCAN+rVV10 is usually too narrow, so it needn't be nearer the real one than the gap without."], "structure": {"cell": {"a": 6.289, "c": 12.42}, "sites": [["Mg", "4a", 0, 0, 0], ["Zn", "4b", 0, 0, 0.5], ["Te", "8d", 0.2686, 0.25, 0.125]], "relaxed_in": "r²SCAN+rVV10", "starting_structure": "a calculated one from the Alexandria database"}, "values": {"largest_r_pm_per_V": 3.06, "largest_n3r_pm_per_V": 47.4, "largest_n3r_over_the_permittivity_along_the_field_pm_per_V": 5.47, "of_the_largest_r": {"light_polarised": "at θ = 54° from z and φ = 45° from x", "field": "at θ = 56° from z and φ = 45° from x", "electrons_part_pm_per_V": 3.06, "ions_part_pm_per_V": 0.0, "clamped_permittivity_along_the_field": 8.66, "vibrations_that_give_most": [{"frequency_cm-1": 74, "part_pm_per_V": 0.07, "kinetic_energy": "71% on Te and 23% on Zn"}, {"frequency_cm-1": 256, "part_pm_per_V": -0.05, "kinetic_energy": "91% on Mg"}, {"frequency_cm-1": 70, "part_pm_per_V": 0.04, "kinetic_energy": "64% on Te, 25% on Zn and 11% on Mg"}]}, "r_pm_per_V": {"r41": -2.67, "r63": -2.62}, "electrons_parts_pm_per_V": {"r41": -2.64, "r63": -2.67}, "ions_parts_pm_per_V": {"r41": -0.03, "r63": 0.05}, "refractive_indices_for_light_polarised": {"across c": 2.488, "along c": 2.501}}, "ground_state": {"method": "r²SCAN+rVV10", "program": "dft", "energy_above_hull_meV_per_atom": 16, "magnetic_order": "none"}, "notes_on_the_results": {"notes": ["The electrons' response keeps r²SCAN's own gap, which is about 2.5 eV on its k-mesh, though a mesh can miss the band edges. The cell is clamped, as above its acoustic resonances, so the part that a piezoelectric strain adds is left out.", "The product n³r is largest for about the same light and field as r.", "The ratio of n³r to the clamped permittivity along the field is largest for about the same light and field as r."]}, "run_times": {"this_property": ["r²SCAN DFPT Raman tensors and χ⁽²⁾ with their ground state (8 atoms, 4×4×4 k-mesh, 6×6×6 k-mesh for the density and further k-points of its own for the field's response): 91 s on 16 vCPUs (AMD EPYC).", "r²SCAN+rVV10 finite-difference Γ-point phonons with their ground state (8 atoms, 75 k-points): 37 s on 16 vCPUs (AMD EPYC).", "r²SCAN DFPT permittivity and Born charges with their ground state (8 atoms, 75 k-points, further k-points of its own for the field's response): 21 s on 16 vCPUs (AMD EPYC).", "Together these used 40 vCPU-minutes."]}}